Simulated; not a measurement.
{"material": "AgMg(110) on MgF₂(100) (rutile structure)", "family": "metal films on oxides and halides", "design": {"metal": "AgMg(110)", "substrate": "MgF2(100)"}, "interface": "AgMg(110) on MgF₂(100) (rutile structure)", "metal_structure": "caesium chloride", "model": "A clean film on a clean face, at 0 K. It is strained to a common cell with at least six of its atoms to a layer, and never to a smaller one or a multiple of that, even where the two lattices match, so it usually meets the face at many different sites. The work of adhesion is the work to part them, or twice the metal's surface energy if that is less. The contact angle follows from it by the Young–Dupré equation.", "method": "r²SCAN+rVV10 with PAW at 450 eV, in the DFT code. The learned potential PET-MAD searched for the face's reconstruction and the film's placing, and DFT relaxed the lowest that it found, with the ceramic's lower half held and the film's outer layers rigid. There is no dipole correction. Each material's crystal and surface energy, and an insulator's band edges, were calculated once beforehand, and aren't among this design's timed runs.", "check_against_measurements": {"summary": "The work of adhesion was compared with published wetting, mostly read at second hand (Harding 1970, Ogino 1973, Li 1992, Gladkikh 2015, and others). Nearly all is of liquid drops, whose works were divided by 0.78, the median ratio of the liquids' measured tensions to the calculated surface energies. On 46 pairs, changes were 0.73 J/m² off, against 0.84 for predicting none, but changes of substrate alone were no better than predicting none, and Fe, Co and Ni on silica came out about 1 J/m² too low. So the least change is supported only for a change of metal. A single contact angle, fitted to all pairs, does better, at 0.60. Pairs that reacted in the laboratory were left out, though some are allowed here, such as Ti on MgO. The angle was not scored, and the height and the barrier are unchecked. Three pairs that were found later, on Y₂O₃ and BaTiO₃, were missed by 0.4 to 0.6 J/m², and leave those figures nearly as they are. Only 16 of the listed crystals were compared, so the rest are unchecked, as are films of Sb, Bi and compounds.", "properties": {"work of adhesion": {"bar": "missed, with an error in a change of 0.73 J/m² where at most 0.45 was allowed, and 73% of signs right where 80% were needed", "least_change_taken_as_resolved": "0.8 J/m²"}}, "failed": {"a work of adhesion's change between two substrates": "an error in a change of 0.68 J/m², against a bar of 0.45 and 0.60 for predicting no change"}}, "known_limit": "The work to part is the strained film's, while the metal's surface energy is the unstrained one. The contact angle, the cap on the work of adhesion and any interface energy therefore mix the two, and may be biased where the strain changes the film's area by over 5%, as it does in this cell. The size of that bias wasn't calculated.", "warnings": ["The film is perfectly ordered, and none of its elements is let gather at a face. Its contact angle is only formal."], "work_of_adhesion_J_per_m2": 0.42, "work_to_part_J_per_m2": 0.42, "work_to_part_before_sides_relax_J_per_m2": 0.62, "work_to_part_by_PET_MAD_J_per_m2": 0.3, "given_back_as_sides_relax_J_per_m2": {"film": 0.04, "ceramic": 0.16}, "contact_angle_degrees": 128, "metal_surface_energy_J_per_m2": 1.09, "ceramic_surface_energy_mean_of_both_faces_J_per_m2": 1.01, "first_layer_above_highest_ceramic_atom_angstrom": 2.19, "first_layer_to_nearest_ceramic_atom": {"Ag–F": {"least_angstrom": 2.86, "mean_angstrom": 3.24, "film_atoms": 6, "film_atoms_near_the_least": 2, "near_means_within_angstrom": 0.35}, "Ag–Mg": {"least_angstrom": 3.34, "mean_angstrom": 3.84, "film_atoms": 6, "film_atoms_near_the_least": 1, "near_means_within_angstrom": 0.35}, "Mg–F": {"least_angstrom": 2.09, "mean_angstrom": 2.54, "film_atoms": 6, "film_atoms_near_the_least": 4, "near_means_within_angstrom": 0.35}, "Mg–Mg": {"least_angstrom": 3.31, "mean_angstrom": 3.48, "film_atoms": 6, "film_atoms_near_the_least": 4, "near_means_within_angstrom": 0.35}}, "in_the_top_angstrom_of_a_cell_of_the_bare_face": "1 F and 1 Mg", "area_angstrom2": 83.9, "film_principal_strains": [-0.0198, -0.0663], "angle_as_laid_between_film_shortest_in_plane_bond_and_face_shortest_repeat_degrees": 34.0, "k_mesh": [3, 3, 1], "electron_barrier_with_HSE06_edges_eV": 1.95, "ceramic_HSE06_gap_on_its_mesh_eV": 9.54, "barrier_range_over_the_middle_atoms_eV": 0.29, "barrier_definition": "The bulk's HSE06 conduction edge, lined up on the electrostatic potential at the slab's middle atoms, less the slab's r²SCAN+rVV10 Fermi level. The range is the span of those atoms' line-ups. That span is between single sites of a thin, relaxed slab, and isn't the mean's error. In 173 test designs the innermost atoms alone moved the mean by at most about 0.25 eV.", "bulk_HSE06_and_r2SCAN_edges_seconds_on_16_CPUs": 7, "crystals": ["AgMg is indexed in Pm-3m, with a = 3.288 Å, as DFT relaxed it. It started from the Crystallography Open Database's entry 1509456, which PET-MAD relaxed first."], "structure_relaxed_by_PET_MAD": {"cell_angstrom": [[0.0, 9.115, 0.0], [-9.209, 0.0, 0.0], [0.0, 0.0, 29.479]], "elements": ["F", "F", "F", "F", "F", "F", "Mg", "Mg", "Mg", "Mg", "Mg", "Mg", "F", "F", "F", "F", "F", "F", "F", "F", "F", "F", "F", "F", "Mg", "Mg", "Mg", "Mg", "Mg", "Mg", "F", "F", "F", "F", "F", "F", "F", "F", "F", "F", "F", "F", "Mg", "Mg", "Mg", "Mg", "Mg", "Mg", "F", "F", "F", "F", "F", "F", "F", "F", "F", "F", "F", "F", "Mg", "Mg", "Mg", "Mg", "Mg", "Mg", "F", "F", "F", "F", "F", "F", "Mg", "Mg", "Mg", "Mg", "Mg", "Mg", "Ag", "Ag", "Ag", "Ag", "Ag", "Ag", "Mg", "Mg", "Mg", "Mg", "Mg", "Mg", "Ag", "Ag", "Ag", "Ag", "Ag", "Ag", "Mg", "Mg", "Mg", "Mg", "Mg", "Mg", "Ag", "Ag", "Ag", "Ag", "Ag", "Ag", "Mg", "Mg", "Mg", "Mg", "Mg", "Mg", "Ag", "Ag", "Ag", "Ag", "Ag", "Ag"], "positions_angstrom": [[-2.977, 9.112, 5.5], [-7.582, 9.112, 5.5], [-2.977, 3.035, 5.5], [-7.582, 3.035, 5.5], [-2.977, 6.073, 5.5], [-7.582, 6.073, 5.5], [-2.367, 1.516, 6.459], [-6.971, 1.516, 6.459], [-2.367, 4.554, 6.459], [-6.971, 4.554, 6.459], [-2.367, 7.593, 6.459], [-6.971, 7.593, 6.459], [-1.298, 9.113, 7.314], [-5.902, 9.113, 7.314], [-1.298, 3.036, 7.314], [-5.902, 3.036, 7.314], [-1.298, 6.074, 7.314], [-5.902, 6.074, 7.314], [-3.661, 1.518, 7.907], [-8.266, 1.518, 7.907], [-3.661, 4.556, 7.907], [-8.266, 4.556, 7.907], [-3.661, 7.594, 7.907], [-8.266, 7.594, 7.907], [-9.207, 9.114, 8.783], [-4.603, 9.114, 8.783], [-9.207, 3.037, 8.783], [-4.603, 3.037, 8.783], [-9.207, 6.076, 8.783], [-4.603, 6.076, 8.783], [-0.908, 1.519, 9.692], [-5.513, 1.519, 9.692], [-0.908, 4.557, 9.692], [-5.513, 4.557, 9.692], [-0.908, 7.596, 9.692], [-5.513, 7.596, 9.692], [-3.258, -0.016, 10.283], [-7.852, -0.006, 10.236], [-3.257, 3.055, 10.282], [-7.851, 3.045, 10.236], [-3.243, 6.076, 10.299], [-7.826, 6.077, 10.229], [-2.294, 1.52, 11.078], [-6.875, 1.52, 11.03], [-2.304, 4.575, 11.141], [-6.88, 4.571, 11.066], [-2.304, 7.58, 11.14], [-6.88, 7.583, 11.065], [-1.353, 9.093, 11.991], [-5.918, 9.1, 11.888], [-1.351, 3.061, 11.991], [-5.918, 3.054, 11.89], [-1.349, 6.077, 12.142], [-5.946, 6.077, 12.044], [-3.545, 1.522, 12.633], [-8.12, 1.522, 12.531], [-3.614, 4.586, 12.764], [-8.19, 4.573, 12.558], [-3.614, 7.569, 12.763], [-8.19, 7.584, 12.555], [0.048, 9.156, 13.3], [-4.673, 9.151, 13.352], [0.047, 3.003, 13.304], [-4.674, 3.007, 13.356], [0.082, 6.08, 13.495], [-4.747, 6.079, 13.623], [-0.672, 1.52, 14.263], [-5.576, 1.52, 14.137], [-0.389, 4.437, 14.561], [-5.664, 4.409, 14.326], [-0.385, 7.723, 14.56], [-5.665, 7.752, 14.324], [-6.037, 8.3, 16.3], [-6.038, 13.0, 16.31], [-9.143, 8.283, 16.546], [-9.141, 13.018, 16.552], [-12.215, 8.397, 16.765], [-12.215, 12.906, 16.763], [-7.59, 10.65, 16.89], [-7.54, 6.095, 17.045], [-10.615, 10.652, 17.0], [-10.734, 6.095, 17.128], [-13.741, 10.651, 16.884], [-13.662, 6.094, 16.976], [-6.045, 10.655, 19.267], [-6.033, 6.097, 19.328], [-9.088, 10.655, 19.298], [-9.093, 6.097, 19.336], [-12.194, 10.653, 19.281], [-12.203, 6.097, 19.376], [-7.555, 8.381, 18.967], [-7.554, 12.928, 18.969], [-10.625, 8.38, 19.09], [-10.626, 12.928, 19.09], [-13.762, 8.377, 19.09], [-13.76, 12.93, 19.093], [-6.041, 8.382, 21.654], [-6.041, 12.939, 21.654], [-9.11, 8.382, 21.654], [-9.11, 12.939, 21.654], [-12.18, 8.382, 21.654], [-12.18, 12.939, 21.654], [-7.576, 10.66, 21.654], [-7.576, 6.103, 21.654], [-10.645, 10.66, 21.654], [-10.645, 6.103, 21.654], [-13.714, 10.66, 21.654], [-13.714, 6.103, 21.654], [-6.041, 10.66, 23.978], [-6.041, 6.103, 23.978], [-9.11, 10.66, 23.978], [-9.11, 6.103, 23.978], [-12.18, 10.66, 23.978], [-12.18, 6.103, 23.978], [-7.576, 8.382, 23.978], [-7.576, 12.939, 23.978], [-10.645, 8.382, 23.978], [-10.645, 12.939, 23.978], [-13.714, 8.382, 23.978], [-13.714, 12.939, 23.978]]}, "structure_relaxed_by_DFT": {"cell_angstrom": [[0.0, 9.115, 0.0], [-9.209, 0.0, 0.0], [0.0, 0.0, 29.479]], "elements": ["F", "F", "F", "F", "F", "F", "Mg", "Mg", "Mg", "Mg", "Mg", "Mg", "F", "F", "F", "F", "F", "F", "F", "F", "F", "F", "F", "F", "Mg", "Mg", "Mg", "Mg", "Mg", "Mg", "F", "F", "F", "F", "F", "F", "F", "F", "F", "F", "F", "F", "Mg", "Mg", "Mg", "Mg", "Mg", "Mg", "F", "F", "F", "F", "F", "F", "F", "F", "F", "F", "F", "F", "Mg", "Mg", "Mg", "Mg", "Mg", "Mg", "F", "F", "F", "F", "F", "F", "Mg", "Mg", "Mg", "Mg", "Mg", "Mg", "Ag", "Ag", "Ag", "Ag", "Ag", "Ag", "Mg", "Mg", "Mg", "Mg", "Mg", "Mg", "Ag", "Ag", "Ag", "Ag", "Ag", "Ag", "Mg", "Mg", "Mg", "Mg", "Mg", "Mg", "Ag", "Ag", "Ag", "Ag", "Ag", "Ag", "Mg", "Mg", "Mg", "Mg", "Mg", "Mg", "Ag", "Ag", "Ag", "Ag", "Ag", "Ag"], "positions_angstrom": [[-2.977, 9.112, 5.5], [-7.582, 9.112, 5.5], [-2.977, 3.035, 5.5], [-7.582, 3.035, 5.5], [-2.977, 6.073, 5.5], [-7.582, 6.073, 5.5], [-2.367, 1.516, 6.459], [-6.971, 1.516, 6.459], [-2.367, 4.554, 6.459], [-6.971, 4.554, 6.459], [-2.367, 7.593, 6.459], [-6.971, 7.593, 6.459], [-1.298, 9.113, 7.314], [-5.902, 9.113, 7.314], [-1.298, 3.036, 7.314], [-5.902, 3.036, 7.314], [-1.298, 6.074, 7.314], [-5.902, 6.074, 7.314], [-3.661, 1.518, 7.907], [-8.266, 1.518, 7.907], [-3.661, 4.556, 7.907], [-8.266, 4.556, 7.907], [-3.661, 7.594, 7.907], [-8.266, 7.594, 7.907], [-9.207, 9.114, 8.783], [-4.603, 9.114, 8.783], [-9.207, 3.037, 8.783], [-4.603, 3.037, 8.783], [-9.207, 6.076, 8.783], [-4.603, 6.076, 8.783], [-0.908, 1.519, 9.692], [-5.513, 1.519, 9.692], [-0.908, 4.557, 9.692], [-5.513, 4.557, 9.692], [-0.908, 7.596, 9.692], [-5.513, 7.596, 9.692], [-3.235, -0.013, 10.24], [-7.832, -0.006, 10.207], [-3.235, 3.052, 10.24], [-7.832, 3.045, 10.207], [-3.222, 6.076, 10.251], [-7.811, 6.076, 10.2], [-2.283, 1.52, 11.104], [-6.865, 1.52, 11.066], [-2.309, 4.576, 11.157], [-6.885, 4.572, 11.098], [-2.309, 7.577, 11.156], [-6.885, 7.581, 11.097], [-1.337, 9.083, 11.95], [-5.908, 9.093, 11.874], [-1.336, 3.07, 11.952], [-5.908, 3.06, 11.876], [-1.348, 6.077, 12.116], [-5.942, 6.077, 12.027], [-3.564, 1.52, 12.586], [-8.153, 1.521, 12.511], [-3.626, 4.58, 12.696], [-8.211, 4.576, 12.555], [-3.625, 7.573, 12.693], [-8.211, 7.578, 12.552], [0.029, 9.155, 13.32], [-4.659, 9.15, 13.362], [0.028, 3.0, 13.326], [-4.661, 3.004, 13.369], [0.053, 6.079, 13.548], [-4.734, 6.078, 13.626], [-0.834, 1.518, 14.14], [-5.622, 1.517, 14.057], [-0.481, 4.433, 14.523], [-5.644, 4.42, 14.292], [-0.478, 7.727, 14.522], [-5.642, 7.739, 14.29], [-6.067, 8.298, 16.263], [-6.067, 12.998, 16.268], [-9.163, 8.263, 16.507], [-9.162, 13.033, 16.51], [-12.234, 8.419, 16.7], [-12.234, 12.879, 16.7], [-7.622, 10.648, 16.835], [-7.553, 6.091, 16.97], [-10.616, 10.649, 16.941], [-10.786, 6.092, 17.058], [-13.792, 10.649, 16.869], [-13.684, 6.092, 16.952], [-6.07, 10.654, 19.221], [-6.056, 6.097, 19.272], [-9.112, 10.654, 19.246], [-9.118, 6.097, 19.263], [-12.215, 10.653, 19.231], [-12.226, 6.098, 19.333], [-7.572, 8.377, 18.948], [-7.572, 12.93, 18.954], [-10.647, 8.379, 19.049], [-10.648, 12.928, 19.051], [-13.787, 8.38, 19.036], [-13.786, 12.927, 19.039], [-6.058, 8.378, 21.601], [-6.058, 12.936, 21.601], [-9.127, 8.378, 21.601], [-9.127, 12.936, 21.601], [-12.196, 8.378, 21.601], [-12.196, 12.936, 21.601], [-7.592, 10.657, 21.601], [-7.592, 6.1, 21.601], [-10.662, 10.657, 21.601], [-10.662, 6.1, 21.601], [-13.731, 10.657, 21.601], [-13.731, 6.1, 21.601], [-6.058, 10.657, 23.926], [-6.058, 6.1, 23.926], [-9.127, 10.657, 23.926], [-9.127, 6.1, 23.926], [-12.196, 10.657, 23.926], [-12.196, 6.1, 23.926], [-7.592, 8.378, 23.926], [-7.592, 12.936, 23.926], [-10.662, 8.378, 23.926], [-10.662, 12.936, 23.926], [-13.731, 8.378, 23.926], [-13.731, 12.936, 23.926]]}, "run_times": ["search of a film's placings with PET-MAD (120 atoms): 79 s on 16 vCPUs (AMD EPYC).", "r²SCAN+rVV10 relaxation of a slab, 5 runs (48 to 120 atoms): 41 to 360 s each on 16 vCPUs (AMD EPYC, Intel Xeon).", "r²SCAN+rVV10 levels of a slab (120 atoms): 188 s on 16 vCPUs (Intel Xeon)."]}